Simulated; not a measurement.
{"formula": "CsRbNpO4", "space_group": "I4mm", "property": "orbital make-up of the electronic states", "method": {"name": "r²SCAN+U (U = 1 eV on Np), with Löwdin's projections of the states", "program": "dft", "known_error": "We haven't tested it with a U on an f shell, and without a U another choice of orbitals often changes a share by 10 to 60% of itself, and typically moves a centre by 0.1 eV, or by 0.3 for an early metal's d and 0.7 for a metal's p."}, "notes": ["The DFT code projects the states on free atoms' orbitals, made orthogonal by Löwdin's method, and our own script averages over energy, so counts and shares are approximate.", "A shell's centre is the mean energy of the middle 80% of its filled states, over all its element's atoms, and its marks are the means around their 10% and 90% points. Its count includes its share of the bonds, so a formally empty shell has one too.", "What a shell has below the lowest energy that is counted, as in the 2s bands of N, O and F, is left out, so its count can be short.", "Energies are from the valence-band top, and states are counted down to −12 eV, or −17 for Cs 5p and Rb 4p. A shell may have gaps between its marks, so its centre is a mean and needn't be a level. Weight in a distant band can pull a mark far out, and the centre too.", "The U lowers the filled states of the shell that it acts on and raises the empty ones, so these figures depend on its size.", "In reality the 5f states of Np are much changed by spin–orbit coupling and by correlation, which are left out, so their figures are only a rough guide.", "The shares of the highest filled and the lowest empty state are means over any states that are degenerate with them. Those within 0.3 eV can differ, since a flatter band nearby can outweigh that state.", "The rest of the states lies in shells that aren't named, such as most elements' outer s, or in no orbital, as between the atoms. Most metals' empty p shells aren't projected on, so their neighbours' counts and shares take in part of that weight.", "The empty d shell of Cs isn't projected on, so the other atoms' shares take in part of that weight.", "The d shell of Np is wide enough to take in part of the neighbours' states, so its weight in the filled states can be too high.", "These states are calculated without spin–orbit coupling, which would split Cs 5p and Rb 4p.", "The remaining notes are on the crystal's structure and ground state.", "The ground state's moments on neptunium are the spins alone, without the orbital moments that spin–orbit coupling brings. The real moments on neptunium, and their order, may be quite different, or they may vanish.", "With spin–orbit coupling a gap in r²SCAN+U is usually too narrow, so it needn't be nearer the real one than the gap without.", "r²SCAN+U can choose the wrong magnetic order, or give one to a crystal that really has none."], "caution": "The crystal's structure or ground state is in some doubt; see the notes after the results.", "structure": {"cell": {"a": 4.361, "c": 14.505}, "sites": [["Cs", "2a", 0, 0, 0], ["Rb", "2a", 0, 0, 0.3041], ["Np", "2a", 0, 0, 0.6594], ["O", "2a", 0, 0, 0.5284], ["O", "2a", 0, 0, 0.7903], ["O", "4b", 0, 0.5, 0.1603]], "relaxed_in": "r²SCAN+U (U = 1 eV on Np)", "starting_structure": "a calculated one from the Alexandria database"}, "values": {"filled_shells": {"Cs 5p": {"electrons_per_atom": 5.9, "centre_eV": -7.13, "lower_mark_eV": -7.4, "upper_mark_eV": -6.0}, "Rb 4p": {"electrons_per_atom": 5.9, "centre_eV": -9.84, "lower_mark_eV": -9.9, "upper_mark_eV": -9.8}, "Np 6d": {"electrons_per_atom": 1.7, "centre_eV": -3.07, "lower_mark_eV": -5.4, "upper_mark_eV": -2.2}, "Np 5f": {"electrons_per_atom": 3.6, "centre_eV": -1.44, "lower_mark_eV": -2.7, "upper_mark_eV": -0.3}, "O 2p": {"electrons_per_atom": 4.7, "centre_eV": -2.06, "lower_mark_eV": -3.4, "upper_mark_eV": -0.6}}, "shares_within_0.3_eV_of_the_valence_band_top_percent": {"O 2p": 77, "Np 5f": 14, "the rest": 9}, "shares_within_0.3_eV_of_the_conduction_band_bottom_percent": {"Np 5f": 92, "O 2p": 5, "Np 6d": 1, "the rest": 3}, "shares_of_the_highest_filled_state_percent": {"O 2p": 77, "Np 5f": 12, "the rest": 11}, "shares_of_the_lowest_empty_state_percent": {"Np 5f": 94, "O 2p": 2, "the rest": 4}}, "ground_state": {"method": "r²SCAN+U", "program": "dft", "energy_above_hull_meV_per_atom": 5, "magnetic_order": "antiferromagnetic"}, "notes_on_the_results": {"notes": ["The highest energy at which Cs 5p holds most of the states is −6.81 eV, and the next band begins 2.80 eV above that. The highest energy at which Rb 4p holds most of the states is −9.71 eV, and the next band begins 2.10 eV above that.", "The remaining notes are on the crystal's structure and ground state.", "The electrons with a U may settle in several states, and this is the lowest that a search found in this cell."]}, "run_times": {"this_property": ["r²SCAN+U single point with density of states (14 atoms, 100 k-points, 900-point k-mesh for the density of states, spin-polarised): 55 s on 16 vCPUs (AMD EPYC)."]}}